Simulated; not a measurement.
{"formula": "LaTaN3", "space_group": "P2_1/c", "property": "electric field gradients and quadrupole couplings", "method": {"name": "r²SCAN", "program": "dft", "known_error": "In our tests on 74 crystals, 83 quadrupole couplings of various elements lay typically 10% from the measured ones, and within 25% four times in five, though small ones can be far off."}, "notes": ["The gradients are for atoms at rest. Vzz is the tensor's principal value of largest size. A coupling is the size of eQVzz/h, for the isotope's tabulated quadrupole moment Q (Stone, IAEA, INDC(NDS)-0833, 2021). A site's number counts its element's sites in the structure's order.", "Spin–orbit coupling is left out, which can move the gradients at and beside Ta. In our tests it moved some heavy elements' by next to nothing, and Bi's in Bi₂Se₃ by over half."], "structure": {"cell": {"a": 7.078, "b": 5.73, "c": 8.297, "beta": 125.66}, "sites": [["La", "4e", 0.2395, 0.2458, 0.1222], ["Ta", "4e", 0.2282, 0.7238, 0.3587], ["N", "4e", 0.0596, 0.0338, 0.2883], ["N", "4e", 0.27, 0.7384, 0.637], ["N", "4e", 0.4209, 0.1, 0.9617]], "relaxed_in": "r²SCAN", "starting_structure": "a calculated one from the Materials Project"}, "values": {"sites": {"La": {"Vzz_1e21_V_per_m2": -18.6, "asymmetry": 0.13, "isotope": "139La", "quadrupole_coupling_size_MHz": 92.8, "highest_NQR_line_MHz": 19.8}, "Ta": {"Vzz_1e21_V_per_m2": 30.1, "asymmetry": 0.05, "isotope": "181Ta", "quadrupole_coupling_size_MHz": 2304, "highest_NQR_line_MHz": 494}, "N1": {"Vzz_1e21_V_per_m2": -2.31, "asymmetry": 0.6, "Vzz_axis": "at 45° to its shortest bond (to Ta)", "isotope": "14N", "quadrupole_coupling_size_MHz": 1.14, "highest_NQR_line_MHz": 1.03}, "N2": {"Vzz_1e21_V_per_m2": -2.95, "asymmetry": 0.24, "Vzz_axis": "towards a neighbouring Ta", "isotope": "14N", "quadrupole_coupling_size_MHz": 1.46, "highest_NQR_line_MHz": 1.18}, "N3": {"Vzz_1e21_V_per_m2": 8.84, "asymmetry": 0.49, "Vzz_axis": "towards a neighbouring N", "isotope": "14N", "quadrupole_coupling_size_MHz": 4.37, "highest_NQR_line_MHz": 3.81}}}, "ground_state": {"method": "r²SCAN", "program": "dft", "energy_above_hull_meV_per_atom": 59, "magnetic_order": "none"}, "notes_on_the_results": {"notes": ["By Löwdin's projections, N1's p orbital along the axis of Vzz holds 1.44 electrons, and the two across it 1.37 each on average; N2's p orbital along the axis of Vzz holds 1.47 electrons, and the two across it 1.38 each on average; N3's p orbital along the axis of Vzz holds 1.05 electrons, and the two across it 1.46 each on average. These counts move charge from anions to cations, so they compare only between sites with like neighbours, and to about 0.03 electron. In our tests such counts followed large changes of a gradient, but not always those of about 10%.", "The remaining notes are on the crystal's structure and ground state.", "At its size, the gap in r²SCAN is typically 20 to 40% too narrow, by our tests, and can be under half the real one."]}, "run_times": {"this_property": ["r²SCAN single point with electric field gradients (20 atoms, 160 k-points): 10 s on 16 vCPUs (AMD EPYC).", "r²SCAN single point (20 atoms, 160 k-points): 16 s on 16 vCPUs (AMD EPYC).", "Together these used 6.9 vCPU-minutes."]}}